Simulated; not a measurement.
{"material": "amorphous SiO₂/largely crystalline HfO₂ with an oxide layer of 75% B and 25% Ti", "family": "dipole layers between amorphous silica and largely crystalline hafnia", "design": {"dopant": "B", "codopant": "Ti", "share": 25}, "added_cations_1e14_per_cm2": {"B": 5.44, "Ti": 1.81}, "method": "Learned potentials made this structure. NEP89 quenched the two films, and PET-MAD relaxed them, and then, with every mass set to 25 u, melted the middle of the stack at 5000 K, held it at 3200 K for 4.5 ps, cooled it to 1400 K in 9 ps and then to 100 K, and relaxed it. r²SCAN at 500 eV (PAW, Γ point, dipole correction) then relaxed it for up to 12 steps, towards 0.12 eV/Å. Atoms tagged 0 stayed where the potentials put them, and those tagged 2 moved as one body. The undoped stacks' and crystalline oxides' values were calculated beforehand in the DFT code, with the same PAW files. A threshold shift is the vacuum step of a blank, which is the same stack with a layer of HfO₂, less this stack's.", "check_against_measurements": "This method missed its check: for six elements, differences between mean shifts were 0.32 V off, where 0.25 was allowed and predicting no change gives 0.44. That supports a large change's direction, and not its size. The other quantities are unchecked. No measured shift was compared for B. Measured with Ti alone, in other stacks: about +0.25 V for 1 nm of its oxide (Maeng et al., Applied Physics Letters 96, 082905, 2010).", "limits": "There is no silicon channel, gate metal or fixed charge, and the layer was put at the interface by hand. The potentials have no explicit long-range electrostatics. PET-MAD's energies favour large dipoles more than r²SCAN's do, so it probably exaggerates differences between layers. The slab's free faces can set its gap. The melt's height is fixed by an assumed volume for each oxide, which the added thickness mostly repeats.", "note": "This is one small glass. Its step scatters from glass to glass by 0.6 to 1.2 V, depending on the layer, so only the mean of many is a prediction. A state's shares are as the DFT code divides it among the atoms, and another division would give other shares.", "zero_of_the_shifts": "The blank only adds HfO₂ to HfO₂, which should shift nothing, yet its vacuum step lies 0.26 ± 0.05 V from that of the stack with no layer, for an unknown cause. So the zero of these shifts is unsure by about that much, and those from the blank were mostly more negative than the measured ones. This layer's mean shift is negative from the blank and positive from the stack with no layer, so the calculation doesn't show which way it moves a threshold.", "threshold_shift_of_all_cells_V": {"mean": -0.088, "standard_error": 0.072, "cells": 128, "mean_from_the_stack_with_no_layer": 0.177}, "r2SCAN": {"vacuum_step_hafnia_less_silica_eV": -1.646, "slab_gap_eV": 3.087, "highest_filled_state_shares": {"Si": 0.0, "O": 0.95, "Hf": 0.04, "B": 0.0, "Ti": 0.0}, "lowest_empty_state_shares": {"Si": 0.01, "O": 0.18, "Hf": 0.02, "B": 0.01, "Ti": 0.79}, "threshold_shift_V": -0.048, "largest_force_left_eV_per_angstrom": 0.07, "dopants": {"B": {"effective_coordination_number": 2.98, "oxygen_bond_angstrom": 1.372, "share_of_its_oxygens_on_Si": 0.38, "share_of_its_oxygens_on_Hf": 0.44}, "Ti": {"effective_coordination_number": 4.31, "oxygen_bond_angstrom": 1.861, "share_of_its_oxygens_on_Si": 0.33, "share_of_its_oxygens_on_Hf": 0.67}}, "Si_O_Si_bridges": 43, "oxygens_on_one_Si": 10, "O_O_bonds": 0}, "structure_from_the_learned_potentials": {"cell_angstrom": [10.5, 10.5, 29.0], "elements": "Si O O O O O Si O O O O O Si Si O Si O O O Si O O O Si O Si Si Si O O Si Si O Si Si Si O O O Si Si O Si O O Si O O O O O Si O Si O O O O Si O Si O Si O O O O O O O O O O O O O O O Hf Hf O O O O O Hf Hf Hf Hf O O O O O O O Hf O Hf Hf O Hf O Hf Hf O O O O O Hf O O O O O O Hf O O O Hf O O Hf Hf O Hf O O Hf O Hf Hf O Hf O O O O O O Hf Hf B O O Ti B O B O O O O O B O B B O Ti O O O", "tags": "110111110011111110000100100001110110001000001000001010101010001011100111111222121221212111212211212222212221112112122112121111122212212211122211111111111111111111111", "positions_angstrom": [[0.48, 1.69, 11.667], [1.872, 5.8, 13.216], [5.498, 1.942, 7.897], [5.49, 7.743, 11.925], [7.79, 0.565, 13.2], [3.568, 7.755, 10.142], [2.485, 6.684, 9.571], [4.014, 2.76, 15.083], [8.62, 5.064, 6.798], [3.021, 6.167, 8.104], [4.384, 1.393, 12.746], [6.411, 1.736, 11.346], [4.922, 8.495, 10.631], [7.248, 2.04, 12.727], [4.32, 5.445, 12.116], [9.704, 4.035, 12.558], [6.83, 5.448, 11.611], [2.45, 4.68, 5.895], [6.457, 4.384, 8.126], [3.416, 8.642, 6.359], [3.221, 0.674, 7.537], [8.196, 5.984, 9.384], [1.993, 8.897, 7.155], [6.089, 3.212, 7.075], [0.939, 3.622, 17.784], [8.752, 9.887, 7.42], [2.376, 6.126, 6.589], [6.188, 8.374, 7.91], [5.011, 3.895, 6.072], [4.032, 1.763, 10.035], [2.79, 5.007, 12.139], [4.904, 1.116, 11.254], [9.232, 0.253, 6.12], [8.204, 6.073, 11.003], [0.791, 5.696, 14.41], [0.744, 7.982, 7.681], [3.233, 3.182, 7.89], [9.786, 8.64, 7.592], [1.097, 7.49, 9.215], [7.53, 5.58, 7.914], [8.826, 3.444, 6.699], [0.48, 1.343, 7.738], [0.002, 1.269, 6.178], [3.533, 9.895, 5.328], [2.26, 5.459, 10.643], [3.462, 3.5, 6.291], [7.404, 2.807, 6.227], [4.726, 8.61, 7.292], [8.807, 0.345, 8.739], [3.287, 2.171, 5.384], [5.872, 6.344, 14.026], [3.953, 1.818, 8.439], [2.211, 1.177, 13.91], [2.821, 0.724, 5.931], [2.928, 3.497, 12.692], [9.991, 2.781, 5.771], [6.481, 2.805, 13.906], [9.069, 2.975, 8.241], [5.659, 6.214, 12.428], [6.768, 6.92, 7.491], [9.789, 1.638, 8.798], [0.836, 6.633, 6.751], [3.398, 2.296, 13.668], [7.237, 9.408, 7.246], [4.758, 10.036, 11.015], [10.339, 1.842, 10.235], [0.534, 3.208, 12.194], [3.229, 7.18, 5.678], [1.272, 0.677, 5.417], [9.494, 5.246, 11.528], [8.473, 3.035, 12.4], [6.087, 8.449, 9.505], [9.154, 5.42, 16.404], [8.83, 5.12, 19.91], [9.247, 0.349, 17.905], [10.025, 5.348, 23.622], [1.968, 5.353, 23.662], [7.536, 3.605, 21.854], [10.227, 10.464, 19.541], [0.82, 0.098, 23.242], [10.002, 2.24, 15.544], [10.062, 3.597, 21.665], [1.969, 8.847, 23.662], [1.34, 4.969, 15.775], [4.77, 5.359, 23.604], [7.73, 1.578, 18.198], [3.4, 8.852, 22.127], [10.202, 3.558, 19.569], [2.105, 5.403, 18.05], [3.707, 0.16, 17.726], [4.771, 1.859, 23.605], [8.926, 8.856, 20.092], [10.062, 7.099, 21.666], [4.811, 7.104, 21.645], [8.658, 6.961, 18.022], [3.887, 1.875, 19.833], [8.653, 5.355, 22.15], [10.326, 10.4, 15.315], [8.652, 1.855, 22.149], [0.82, 7.1, 23.244], [7.538, 7.107, 21.854], [6.061, 0.107, 23.237], [4.77, 8.857, 23.601], [0.94, 8.96, 14.602], [0.822, 3.599, 23.244], [2.282, 0.099, 21.844], [4.81, 3.602, 21.649], [1.348, 1.186, 16.606], [10.05, 4.637, 14.049], [3.523, 5.404, 19.939], [6.062, 3.606, 23.237], [8.98, 3.402, 17.828], [6.628, 3.28, 18.922], [7.21, 5.357, 23.666], [3.473, 3.707, 17.972], [2.284, 3.602, 21.847], [10.025, 8.856, 23.621], [4.113, 8.728, 16.752], [8.961, 1.917, 20.036], [1.972, 1.849, 23.662], [1.958, 9.478, 12.995], [6.062, 7.107, 23.234], [6.586, 0.486, 19.296], [0.419, 6.71, 17.527], [4.633, 7.163, 19.48], [7.544, 5.0, 18.068], [0.169, 7.151, 14.607], [3.402, 1.852, 22.13], [7.213, 1.858, 23.672], [7.534, 0.109, 21.855], [4.836, 3.785, 19.521], [7.21, 8.858, 23.668], [3.4, 5.354, 22.129], [4.778, 10.434, 19.474], [2.282, 7.102, 21.842], [8.652, 8.858, 22.148], [3.636, 8.843, 20.119], [0.908, 5.396, 19.632], [5.505, 8.225, 15.442], [4.809, 0.105, 21.648], [10.03, 1.849, 23.618], [10.06, 0.096, 21.663], [10.147, 7.302, 19.546], [2.463, 1.856, 18.05], [9.024, 0.036, 13.013], [5.978, 5.695, 19.146], [6.534, 1.706, 16.555], [5.838, 3.016, 15.588], [8.288, 8.206, 12.95], [0.838, 8.835, 19.279], [0.222, 1.068, 15.856], [3.45, 6.988, 17.765], [5.411, 8.667, 18.377], [1.063, 1.659, 19.454], [6.426, 4.496, 16.469], [8.33, 7.521, 11.761], [9.624, 6.444, 17.186], [10.075, 0.807, 12.65], [6.257, 7.584, 14.512], [2.077, 0.296, 12.826], [7.423, 8.127, 13.997], [10.267, 3.83, 16.309], [1.877, 0.893, 11.584], [2.429, 8.738, 15.787], [9.28, 9.185, 13.081]]}, "structure_after_r2SCAN": {"cell_angstrom": [10.5, 10.5, 29.0], "elements": "Si O O O O O Si O O O O O Si Si O Si O O O Si O O O Si O Si Si Si O O Si Si O Si Si Si O O O Si Si O Si O O Si O O O O O Si O Si O O O O Si O Si O Si O O O O O O O O O O O O O O O Hf Hf O O O O O Hf Hf Hf Hf O O O O O O O Hf O Hf Hf O Hf O Hf Hf O O O O O Hf O O O O O O Hf O O O Hf O O Hf Hf O Hf O O Hf O Hf Hf O Hf O O O O O O Hf Hf B O O Ti B O B O O O O O B O B B O Ti O O O", "tags": "110111110011111110000100100001110110001000001000001010101010001011100111111222121221212111212211212222212221112112122112121111122212212211122211111111111111111111111", "positions_angstrom": [[0.491, 1.747, 11.665], [1.805, 5.685, 13.254], [5.498, 1.942, 7.897], [5.412, 7.8, 11.946], [7.796, 0.648, 13.045], [3.558, 7.8, 10.104], [2.492, 6.703, 9.564], [4.015, 2.791, 14.994], [8.62, 5.064, 6.798], [3.021, 6.167, 8.104], [4.416, 1.351, 12.729], [6.371, 1.822, 11.246], [4.912, 8.519, 10.607], [7.248, 2.123, 12.593], [4.284, 5.506, 12.335], [9.677, 4.091, 12.459], [6.765, 5.52, 11.585], [2.45, 4.68, 5.895], [6.457, 4.384, 8.126], [3.416, 8.642, 6.359], [3.221, 0.674, 7.537], [8.18, 6.002, 9.384], [1.993, 8.897, 7.155], [6.089, 3.212, 7.075], [0.751, 3.523, 17.799], [8.752, 9.887, 7.42], [2.376, 6.126, 6.589], [6.188, 8.374, 7.91], [5.011, 3.895, 6.072], [3.984, 1.797, 10.032], [2.786, 4.998, 12.161], [4.893, 1.142, 11.211], [9.232, 0.253, 6.12], [8.145, 6.158, 10.997], [0.684, 5.611, 14.41], [0.744, 7.982, 7.681], [3.233, 3.182, 7.89], [9.786, 8.64, 7.592], [1.093, 7.487, 9.215], [7.53, 5.58, 7.914], [8.826, 3.444, 6.699], [0.48, 1.343, 7.738], [0.002, 1.269, 6.178], [3.533, 9.895, 5.328], [2.32, 5.499, 10.665], [3.462, 3.5, 6.291], [7.404, 2.807, 6.227], [4.726, 8.61, 7.292], [8.807, 0.345, 8.739], [3.287, 2.171, 5.384], [6.004, 6.466, 14.043], [3.953, 1.818, 8.439], [2.226, 1.178, 13.895], [2.821, 0.724, 5.931], [2.96, 3.444, 12.567], [9.991, 2.781, 5.771], [6.528, 2.891, 13.802], [9.069, 2.975, 8.241], [5.645, 6.288, 12.477], [6.768, 6.92, 7.491], [9.789, 1.638, 8.798], [0.836, 6.633, 6.751], [3.408, 2.279, 13.598], [7.237, 9.408, 7.246], [4.773, 10.074, 10.918], [10.298, 1.78, 10.254], [0.534, 3.31, 12.065], [3.229, 7.18, 5.678], [1.272, 0.677, 5.417], [9.463, 5.395, 11.556], [8.467, 3.092, 12.189], [6.098, 8.417, 9.508], [9.002, 5.305, 16.354], [8.604, 5.01, 19.899], [9.055, 0.24, 17.866], [9.793, 5.225, 23.599], [1.736, 5.231, 23.638], [7.304, 3.483, 21.83], [9.993, 10.34, 19.519], [0.588, -0.025, 23.219], [9.826, 2.158, 15.514], [9.83, 3.474, 21.641], [1.737, 8.724, 23.638], [1.19, 4.874, 15.788], [4.537, 5.237, 23.58], [7.539, 1.47, 18.143], [3.168, 8.73, 22.103], [9.993, 3.438, 19.554], [1.92, 5.301, 18.052], [3.512, 0.052, 17.701], [4.539, 1.736, 23.581], [8.692, 8.732, 20.062], [9.83, 6.977, 21.642], [4.579, 6.982, 21.621], [8.457, 6.841, 17.975], [3.669, 1.757, 19.818], [8.421, 5.232, 22.126], [10.213, 10.32, 15.291], [8.42, 1.733, 22.126], [0.588, 6.977, 23.22], [7.306, 6.984, 21.83], [5.829, -0.015, 23.213], [4.538, 8.734, 23.577], [0.81, 8.897, 14.525], [0.589, 3.476, 23.22], [2.05, -0.023, 21.82], [4.578, 3.48, 21.625], [1.198, 1.156, 16.562], [9.961, 4.56, 14.004], [3.296, 5.294, 19.9], [5.83, 3.484, 23.213], [8.794, 3.306, 17.815], [6.409, 3.168, 18.861], [6.978, 5.234, 23.643], [3.28, 3.591, 17.953], [2.052, 3.48, 21.823], [9.793, 8.733, 23.598], [3.953, 8.652, 16.714], [8.731, 1.799, 20.004], [1.74, 1.726, 23.638], [1.884, 9.481, 12.979], [5.83, 6.984, 23.21], [6.361, 0.385, 19.211], [0.23, 6.598, 17.521], [4.418, 7.052, 19.443], [7.347, 4.903, 18.064], [0.059, 7.073, 14.565], [3.169, 1.729, 22.106], [6.98, 1.736, 23.648], [7.302, -0.014, 21.831], [4.631, 3.676, 19.496], [6.978, 8.736, 23.644], [3.168, 5.232, 22.106], [4.566, 10.317, 19.456], [2.049, 6.98, 21.818], [8.42, 8.735, 22.124], [3.415, 8.719, 20.091], [0.685, 5.289, 19.627], [5.397, 8.34, 15.384], [4.577, -0.017, 21.624], [9.798, 1.726, 23.594], [9.828, -0.027, 21.639], [9.924, 7.183, 19.524], [2.269, 1.753, 18.055], [9.046, 0.138, 12.966], [5.76, 5.568, 19.134], [6.466, 1.662, 16.432], [5.82, 3.008, 15.482], [8.216, 8.357, 12.897], [0.609, 8.719, 19.261], [0.074, 1.003, 15.82], [3.266, 6.884, 17.713], [5.212, 8.555, 18.366], [0.842, 1.535, 19.433], [6.282, 4.474, 16.428], [8.211, 7.62, 11.742], [9.443, 6.325, 17.157], [10.123, 0.937, 12.753], [6.234, 7.76, 14.482], [2.038, 0.299, 12.821], [7.349, 8.397, 13.949], [10.106, 3.733, 16.311], [1.865, 0.915, 11.582], [2.283, 8.67, 15.731], [9.281, 9.275, 12.983]]}, "run_times": ["melt and quench of 2 cells with the learned potential PET-MAD, 64 runs (165 atoms): 2,406 to 5,073 s each on 4 vCPUs (AMD EPYC, Intel Xeon).", "r²SCAN relaxation, 128 runs (165 atoms): 118 to 1,093 s each on 16 vCPUs (AMD EPYC, Intel Xeon).", "HSE06 single point, 4 runs (165 atoms): 463 to 652 s each on 16 vCPUs (AMD EPYC, Intel Xeon)."]}